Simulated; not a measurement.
{"formula": "Ba2Gd(CO3)2F3", "space_group": "Pbcn", "property": "magnetic ground state among collinear orders", "method": {"name": "r²SCAN", "program": "dft", "known_error": "On compounds whose moments are Gd's in our tests, it told rightly whether a magnet has a net moment or is an antiferromagnet in 74 of 88, and gave a net moment to 14 of the 68 antiferromagnets. Its competing phases and elements may have used any of our builds. Put on one zero, their energies agreed within 0.13 meV per atom in nine of ten, but about one magnetic run in fifty ended in another state."}, "notes": ["The moments are spins alone, and a site's is that within a sphere whose radius is about 0.4 of its atom's shortest bond.", "The gap in r²SCAN is typically 20 to 30% too narrow, by our tests."], "caution": "Some of these results are doubtful; see the notes after them.", "values": {"magnetic_order": "ferromagnetic", "kind_of_order_is_decided_in_this_method": false, "net_moment_μB_per_formula_unit": 7.0, "magnetisation_T": 0.41, "site_moments_μB": {"Gd": 6.88}, "list_of_orders": [{"order": "spins opposed in all of the Gd–Gd pairs at 5.90 Å, all at 6.72 Å and none at 6.97 Å", "energy_meV_per_magnetic_atom": -0.1}, {"order": "spins opposed in all of the Gd–Gd pairs at 5.90 Å, none at 6.72 Å and none at 6.97 Å", "energy_meV_per_magnetic_atom": -0.1}, {"order": "spins opposed in all of the Gd–Gd pairs at 5.90 Å, half at 6.72 Å and none at 6.97 Å", "energy_meV_per_magnetic_atom": -0.1}, {"order": "spins opposed in half of the Gd–Gd pairs at 5.90 Å, none at 6.72 Å and all at 6.97 Å", "energy_meV_per_magnetic_atom": 0.0}, {"order": "parallel spins", "energy_meV_per_magnetic_atom": 0}]}, "structure": {"cell": {"a": 9.521, "b": 6.97, "c": 11.871}, "sites": [["Ba", "8d", 0.1201, 0.2393, 0.0712], ["Gd", "4c", 0, 0.7734, 0.25], ["C", "8d", 0.1944, 0.4791, 0.3219], ["O", "8d", 0.0888, 0.4803, 0.8861], ["O", "8d", 0.1897, 0.4585, 0.7191], ["O", "8d", 0.2025, 0.1181, 0.8583], ["F", "4c", 0, 0.1059, 0.25], ["F", "8d", 0.0956, 0.1493, 0.5756]], "relaxed_in": "r²SCAN", "starting_structure": "a measured one from the Crystallography Open Database"}, "ground_state": {"method": "r²SCAN", "program": "dft", "energy_above_hull_meV_per_atom": 0}, "notes_on_the_results": {"notes": ["By their coarse meshes of k-points, the list's energies can be several meV off.", "The lowest orders that were compared lie within 1 meV per magnetic atom of each other, so in this method the crystal would order only below about 10 K, if at all, unless other pairs of spins couple more strongly.", "The magnetic order is undecided, since the lowest states are too close to rank with confidence. One of them has opposed spins and no net moment, and the values are for another.", "No state is clearly lower than this one, of those found from 12 collinear starts. The list's distances and energies, per Gd, are from rougher runs with fewer k-points, on the structure relaxed from parallel spins. With the full k-points, and relaxed only where that promised a gain, the best other state lies 0.1 meV per Gd lower. That is so slight that parallel spins are shown by convention. The list leaves out further states, from 0.0 up."]}}